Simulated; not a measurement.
{"material": "P6₃/mmc Ti₃AlC₂(0001) on P-3m1 PtSe₂(0001)", "family": "joints between two conductors", "design": {"substrate": "PtSe2", "film": "Ti3AlC2", "fit": 1}, "method": "One abrupt interface between two stoichiometric slabs in vacuum, at 0 K, with the film strained to the substrate. Indices are on the axes of each space group's standard setting. Each crystal was relaxed beforehand in r²SCAN+rVV10 in VASP. The learned potential PET-MAD ranked its faces and endings, and with D3 chose the arrangement, and but for magnetic metals and some other magnets set the film's thinning and inner displacements and each slab's far face, which DFT holds as they are. r²SCAN+rVV10 in our DFT code (PAW, 480 eV, dipole correction) relaxed up to 6 Å on each side of the interface, and the same atoms of each slab alone, for up to three pairs of endings. The values are those of the pair with the highest work of separation less the cost of its two cuts, which is the potential's less what the bare slabs gain in DFT.", "check_against_measurements": {"summary": "The works were compared with published values for 30 pairs. The 6 pairs of solid elements, whose values rest on estimated surface energies, were 0.27 J/m² off (root mean square), but the 24 of a metal on a carbide, nitride or boride, mostly measured as liquid drops and then raised by 28% (the median by which the solid metals' calculated surface energies exceed their liquids' measured surface tensions), were 1.3 J/m² too high on average, and their differences hardly beat predicting none (1.15 against 1.26 J/m²). The work functions of 41 faces, nearly all of elements, were 0.31 eV off, and 0.11 eV too low on average. Works between other compounds, and the distance, are unchecked. About a fifth of the library was added after this comparison: most of its magnets, ordered alloys and semimetals, every crystal of over 24 atoms, and those with Pr, Nd or a noble gas.", "properties": {"work of separation": {"bar": "missed, with an error in a change of 1.18 J/m², against a bar of 0.45 and 1.44 for predicting no change", "least_change_taken_as_resolved": "1.45 J/m²"}, "contact potential": {"bar": "missed, with an error in a change of 0.41 eV, against a bar of 0.30 and 0.82 for predicting no change", "least_change_taken_as_resolved": "0.45 eV"}}}, "warnings": ["Nothing tests how far the two crystals would react in time, or whether this interface could be grown. Other faces, endings or oxygen contents can give very different values."], "caution": "Some of these results are doubtful; see the notes after them.", "substrate": {"formula": "PtSe2", "space_group": "P-3m1", "lattice_lengths_A": [3.73, 3.73, 5.346], "face": "(0001)", "cells_in_the_ending": 1, "outer_planes_before_relaxing": "Se, Pt at 1.3 Å, Se at 2.6 Å", "on_the_relaxed_bare_face": "each element's outermost atom lies at a depth of 0.0 Å for Se and 1.3 Å for Pt", "bare_work_function_eV": 4.95}, "film": {"formula": "Ti3AlC2", "space_group": "P6_3/mmc", "lattice_lengths_A": [3.067, 3.067, 18.604], "face": "(0001)", "cells_in_the_ending": 1, "outer_planes_before_relaxing": "Ti, C at 1.1 Å, Ti at 2.4 Å", "on_the_relaxed_bare_face": "each element's outermost atom lies at a depth of 0.0 Å for Ti, 1.0 Å for C and 6.9 Å for Al", "note": "The lattice lengths are the unstrained crystal's, and the bare levels the strained film's.", "bare_work_function_eV": 4.76}, "fit": "13 cells of Ti₃AlC₂(0001) on 9 of PtSe₂(0001), with [52-70] along [11-20], in 108.5 Å² and 237 atoms; the film is strained by +1.2% and +1.2% in the plane and −0.6% along its normal", "values": {"work_of_separation_J_per_m2": 2.97, "shortest_distance_across_A": 2.43, "contact_potential_eV": -0.18}, "standard_errors": {"contact_potential_eV": 0.19}, "definitions": {"work_of_separation_J_per_m2": "The energy to part the interface into two relaxed slabs, with the film still strained.", "shortest_distance_across_A": "The shortest distance between an atom of the substrate and one of the film.", "contact_potential_eV": "The film's work function less the substrate's, on the bare faces that join.", "standard_errors": "Rough allowances for tied endings, a field in a slab, charge in r²SCAN's bands or a semimetal's gap on the k-mesh. They aren't statistical, and leave out the method's own error."}, "search": ["the learned potential PET-MAD, with D3's dispersion, relaxed 32 placings of 2 pairs of endings, and has a work of separation of 3.15 J/m² for this one", "PtSe₂ ends, before relaxing and in one cell of its face, in Se, Pt at 1.3 Å, Se at 2.6 Å", "Ti₃AlC₂ ends, before relaxing and in one cell of its face, in Ti, C at 1.1 Å, Ti at 2.4 Å"], "other_endings": [], "bonding": "shortest distance across 2.43 Å (Ti–Se, the film's atom first); contacts within 1.17 times their covalent radii and 0.7 Å of both atoms' shortest: Ti–Se 23.1 per nm² at 2.43–2.96 Å", "structure": {"cell_A": [[11.191, 0.0, 0.0], [-5.595, 9.692, 0.0], [0.0, 0.0, 44.8]], "symbols": "Se Pt Se Se Pt Se Se Pt Se Se Pt Se Se Pt Se Se Pt Se Se Pt Se Se Pt Se Se Pt Se Se Pt Se Se Pt Se Se Pt Se Se Pt Se Se Pt Se Se Pt Se Se Pt Se Se Pt Se Se Pt Se Se Pt Se Se Pt Se Se Pt Se Se Pt Se Se Pt Se Se Pt Se Se Pt Se Se Pt Se Se Pt Se Al Ti C Ti C Ti Al Ti C Ti C Ti Al Ti C Ti C Ti Al Ti C Ti C Ti Al Ti C Ti C Ti Al Ti C Ti C Ti Al Ti C Ti C Ti Al Ti C Ti C Ti Al Ti C Ti C Ti Al Ti C Ti C Ti Al Ti C Ti C Ti Al Ti C Ti C Ti Al Ti C Ti C Ti Al Ti C Ti C Ti Al Ti C Ti C Ti Al Ti C Ti C Ti Al Ti C Ti C Ti Al Ti C Ti C Ti Al Ti C Ti C Ti Al Ti C Ti C Ti Al Ti C Ti C Ti Al Ti C Ti C Ti Al Ti C Ti C Ti Al Ti C Ti C Ti Al Ti C Ti C Ti Al Ti C Ti C Ti", "substrate_atoms": 81, "positions_from_the_learned_potential_A": [[1.87, 1.08, 6.72], [-5.59, 9.69, 8.03], [0.0, 2.15, 9.31], [1.87, 1.08, 12.01], [0.0, 0.0, 13.31], [0.0, 2.15, 14.62], [2.04, 1.18, 17.11], [-5.58, 9.69, 18.38], [0.43, 1.97, 19.95], [0.01, 4.31, 6.72], [-1.86, 3.23, 8.03], [-1.86, 5.38, 9.31], [0.0, 4.31, 12.01], [-1.87, 3.23, 13.31], [-1.87, 5.38, 14.62], [0.1, 4.16, 17.13], [9.4, 3.08, 18.32], [-1.63, 4.96, 19.94], [-1.86, 7.54, 6.72], [-3.72, 6.46, 8.03], [-3.73, 8.61, 9.31], [-1.87, 7.54, 12.01], [-3.73, 6.46, 13.31], [-3.73, 8.61, 14.62], [-1.87, 7.33, 17.1], [7.45, 6.47, 18.38], [-3.74, 8.61, 19.83], [5.6, 1.08, 6.72], [-1.86, 9.69, 8.03], [3.73, 2.15, 9.31], [5.6, 1.08, 12.01], [-1.87, 9.69, 13.31], [3.73, 2.15, 14.62], [5.48, 1.03, 17.09], [-1.88, 9.67, 18.39], [3.97, 2.56, 19.94], [3.74, 4.31, 6.72], [1.87, 3.23, 8.03], [1.87, 5.38, 9.31], [3.73, 4.31, 12.01], [1.87, 3.23, 13.31], [1.87, 5.38, 14.62], [3.81, 4.46, 17.13], [2.01, 3.26, 18.45], [1.86, 5.38, 19.89], [1.87, 7.54, 6.72], [0.01, 6.46, 8.03], [0.0, 8.61, 9.31], [1.87, 7.54, 12.01], [0.0, 6.46, 13.31], [0.0, 8.61, 14.62], [1.69, 7.52, 17.13], [-0.05, 6.31, 18.44], [-0.38, 8.33, 19.95], [9.33, 1.08, 6.72], [1.87, 9.69, 8.03], [7.46, 2.15, 9.31], [9.33, 1.08, 12.01], [1.87, 9.69, 13.31], [7.46, 2.15, 14.62], [9.42, 1.01, 17.08], [7.3, 0.0, 18.32], [7.46, 2.15, 19.58], [7.47, 4.31, 6.72], [5.6, 3.23, 8.03], [5.6, 5.38, 9.31], [7.46, 4.31, 12.01], [5.6, 3.23, 13.31], [5.6, 5.38, 14.62], [7.48, 4.42, 17.08], [5.69, 3.37, 18.32], [5.54, 5.84, 19.95], [5.6, 7.54, 6.72], [3.74, 6.46, 8.03], [3.73, 8.61, 9.31], [5.6, 7.54, 12.01], [3.73, 6.46, 13.31], [3.73, 8.61, 14.62], [5.41, 7.64, 17.1], [3.63, 6.57, 18.44], [3.26, 8.61, 19.93], [4.01, 3.15, 38.08], [4.43, 1.4, 35.85], [2.71, 1.9, 34.78], [4.0, 3.14, 33.5], [4.43, 1.41, 32.22], [2.71, 1.9, 31.16], [4.0, 3.15, 28.88], [2.71, 1.9, 26.61], [4.43, 1.41, 25.56], [3.98, 3.15, 24.27], [2.7, 1.89, 22.97], [4.43, 1.38, 22.01], [0.99, 2.4, 38.08], [1.42, 0.66, 35.85], [-0.3, 1.16, 34.78], [0.99, 2.4, 33.5], [1.42, 0.66, 32.22], [-0.3, 1.16, 31.16], [0.99, 2.4, 28.88], [-0.3, 1.16, 26.61], [1.42, 0.67, 25.56], [1.0, 2.42, 24.26], [-0.28, 1.19, 23.02], [1.39, 0.64, 21.96], [3.15, 0.17, 38.08], [-2.02, 8.11, 35.85], [-3.74, 8.61, 34.78], [3.14, 0.16, 33.5], [-2.02, 8.12, 32.22], [-3.74, 8.61, 31.16], [3.14, 0.16, 28.88], [-3.74, 8.61, 26.61], [-2.01, 8.11, 25.56], [3.14, 0.16, 24.29], [-3.74, 8.61, 23.05], [-2.03, 8.15, 21.96], [9.17, 1.66, 38.08], [4.0, 9.6, 35.85], [7.88, 0.41, 34.78], [9.17, 1.65, 33.5], [4.0, 9.61, 32.22], [7.88, 0.41, 31.16], [9.17, 1.66, 28.88], [7.88, 0.41, 26.61], [4.0, 9.61, 25.56], [9.19, 1.67, 24.3], [7.91, 0.42, 23.01], [4.04, 9.62, 22.02], [5.73, 9.11, 38.08], [6.16, 7.37, 35.85], [4.43, 7.87, 34.78], [5.72, 9.11, 33.5], [6.16, 7.37, 32.22], [4.43, 7.87, 31.16], [5.73, 9.11, 28.88], [4.43, 7.87, 26.61], [6.15, 7.37, 25.56], [5.73, 9.11, 24.3], [4.46, 7.86, 22.97], [6.19, 7.36, 21.95], [-3.31, 6.88, 38.08], [-2.88, 5.13, 35.85], [6.59, 5.63, 34.78], [-3.32, 6.87, 33.5], [-2.88, 5.13, 32.22], [6.59, 5.63, 31.16], [-3.31, 6.87, 28.88], [6.59, 5.63, 26.61], [-2.88, 5.13, 25.56], [-3.32, 6.88, 24.29], [6.55, 5.63, 23.02], [-2.91, 5.16, 22.01], [6.16, 0.91, 38.08], [0.99, 8.86, 35.85], [-0.73, 9.36, 34.78], [6.15, 0.91, 33.5], [0.99, 8.86, 32.22], [-0.73, 9.36, 31.16], [6.16, 0.91, 28.88], [-0.73, 9.36, 26.61], [1.0, 8.85, 25.55], [6.16, 0.88, 24.3], [-0.71, 9.33, 23.02], [1.05, 8.87, 21.92], [2.72, 8.37, 38.08], [3.14, 6.62, 35.85], [1.42, 7.12, 34.78], [2.71, 8.36, 33.5], [3.14, 6.63, 32.22], [1.42, 7.12, 31.16], [2.71, 8.37, 28.88], [1.42, 7.12, 26.61], [3.14, 6.62, 25.54], [2.72, 8.35, 24.28], [1.44, 7.12, 22.91], [3.16, 6.64, 21.83], [4.87, 6.13, 38.08], [5.29, 4.39, 35.85], [3.57, 4.88, 34.78], [4.86, 6.13, 33.5], [5.29, 4.39, 32.22], [3.57, 4.89, 31.16], [4.87, 6.13, 28.88], [3.57, 4.89, 26.61], [5.28, 4.39, 25.55], [4.84, 6.12, 24.26], [3.57, 4.87, 22.91], [5.27, 4.34, 21.92], [7.02, 3.9, 38.08], [7.45, 2.15, 35.85], [5.73, 2.65, 34.78], [7.01, 3.89, 33.5], [7.45, 2.15, 32.22], [5.73, 2.65, 31.16], [7.02, 3.89, 28.88], [5.73, 2.65, 26.61], [7.45, 2.15, 25.56], [6.99, 3.9, 24.3], [5.71, 2.62, 23.01], [7.45, 2.15, 22.04], [-0.3, 7.62, 38.08], [0.13, 5.88, 35.85], [-1.59, 6.37, 34.78], [-0.3, 7.62, 33.5], [0.13, 5.88, 32.22], [-1.59, 6.38, 31.16], [-0.3, 7.62, 28.88], [-1.59, 6.38, 26.61], [0.14, 5.88, 25.54], [-0.28, 7.6, 24.26], [-1.59, 6.4, 22.97], [0.11, 5.89, 21.83], [1.85, 5.39, 38.08], [2.28, 3.64, 35.85], [0.56, 4.14, 34.78], [1.85, 5.38, 33.5], [2.28, 3.64, 32.22], [0.56, 4.14, 31.16], [1.85, 5.38, 28.88], [0.56, 4.14, 26.61], [2.28, 3.65, 25.54], [1.85, 5.38, 24.22], [0.55, 4.16, 22.91], [2.29, 3.62, 21.83], [-1.16, 4.64, 38.08], [-0.73, 2.9, 35.85], [8.74, 3.39, 34.78], [-1.16, 4.64, 33.5], [-0.73, 2.9, 32.22], [8.74, 3.39, 31.16], [-1.16, 4.64, 28.88], [8.74, 3.39, 26.61], [-0.72, 2.91, 25.55], [-1.15, 4.66, 24.27], [8.72, 3.42, 23.0], [-0.76, 2.95, 21.91]], "relaxed_positions_A": [[1.87, 1.08, 6.72], [-5.59, 9.69, 8.03], [0.0, 2.15, 9.31], [1.87, 1.08, 12.01], [0.0, 0.0, 13.31], [0.0, 2.15, 14.62], [1.98, 1.56, 17.19], [-5.22, 9.55, 17.61], [0.57, 2.01, 20.42], [0.01, 4.31, 6.72], [-1.86, 3.23, 8.03], [-1.86, 5.38, 9.31], [0.0, 4.31, 12.01], [-1.87, 3.23, 13.31], [-1.87, 5.38, 14.62], [0.15, 4.18, 17.53], [9.4, 3.09, 18.57], [-1.64, 4.85, 20.33], [-1.86, 7.54, 6.72], [-3.72, 6.46, 8.03], [-3.73, 8.61, 9.31], [-1.87, 7.54, 12.01], [-3.73, 6.46, 13.31], [-3.73, 8.61, 14.62], [-1.52, 7.21, 17.19], [7.38, 6.85, 17.62], [-3.74, 8.61, 20.49], [5.6, 1.08, 6.72], [-1.86, 9.69, 8.03], [3.73, 2.15, 9.31], [5.6, 1.08, 12.01], [-1.87, 9.69, 13.31], [3.73, 2.15, 14.62], [5.45, 0.99, 17.28], [-2.18, 9.44, 17.62], [4.07, 2.62, 20.33], [3.74, 4.31, 6.72], [1.87, 3.23, 8.03], [1.87, 5.38, 9.31], [3.73, 4.31, 12.01], [1.87, 3.23, 13.31], [1.87, 5.38, 14.62], [3.76, 4.5, 17.53], [2.06, 3.3, 18.89], [1.86, 5.38, 20.41], [1.87, 7.54, 6.72], [0.01, 6.46, 8.03], [0.0, 8.61, 9.31], [1.87, 7.54, 12.01], [0.0, 6.46, 13.31], [0.0, 8.61, 14.62], [1.68, 7.47, 17.52], [-0.05, 6.25, 18.88], [-0.42, 8.17, 20.42], [9.33, 1.08, 6.72], [1.87, 9.69, 8.03], [7.46, 2.15, 9.31], [9.33, 1.08, 12.01], [1.87, 9.69, 13.31], [7.46, 2.15, 14.62], [9.47, 1.0, 17.28], [7.31, 0.01, 18.55], [7.46, 2.15, 19.77], [7.47, 4.31, 6.72], [5.6, 3.23, 8.03], [5.6, 5.38, 9.31], [7.46, 4.31, 12.01], [5.6, 3.23, 13.31], [5.6, 5.38, 14.62], [7.45, 4.46, 17.29], [5.68, 3.36, 18.57], [5.42, 5.96, 20.42], [5.6, 7.54, 6.72], [3.74, 6.46, 8.03], [3.73, 8.61, 9.31], [5.6, 7.54, 12.01], [3.73, 6.46, 13.31], [3.73, 8.61, 14.62], [5.12, 7.4, 17.19], [3.56, 6.6, 18.88], [3.14, 8.68, 20.33], [4.02, 3.15, 38.48], [4.44, 1.4, 36.25], [2.72, 1.9, 35.18], [4.01, 3.14, 33.9], [4.44, 1.4, 32.62], [2.72, 1.9, 31.56], [4.01, 3.14, 29.28], [2.72, 1.9, 27.01], [4.44, 1.4, 25.95], [4.0, 3.15, 24.66], [2.73, 1.89, 23.37], [4.45, 1.37, 22.39], [1.0, 2.4, 38.48], [1.43, 0.66, 36.25], [-0.29, 1.15, 35.18], [1.0, 2.4, 33.9], [1.43, 0.66, 32.62], [-0.29, 1.16, 31.56], [1.0, 2.4, 29.28], [-0.29, 1.16, 27.01], [1.43, 0.67, 25.96], [1.0, 2.42, 24.65], [-0.28, 1.18, 23.41], [1.43, 0.63, 22.36], [3.16, 0.17, 38.48], [-2.01, 8.11, 36.25], [-3.73, 8.61, 35.18], [3.15, 0.16, 33.9], [-2.01, 8.11, 32.62], [-3.73, 8.61, 31.56], [3.15, 0.16, 29.28], [-3.73, 8.61, 27.01], [-2.01, 8.11, 25.96], [3.16, 0.15, 24.69], [-3.73, 8.61, 23.49], [-2.04, 8.13, 22.36], [9.18, 1.66, 38.48], [4.01, 9.6, 36.25], [7.89, 0.41, 35.18], [9.18, 1.65, 33.9], [4.01, 9.61, 32.62], [7.89, 0.41, 31.56], [9.18, 1.65, 29.28], [7.89, 0.41, 27.01], [4.01, 9.61, 25.95], [9.19, 1.67, 24.67], [7.92, 0.43, 23.37], [4.04, 9.63, 22.38], [5.74, 9.11, 38.48], [6.17, 7.37, 36.25], [4.44, 7.86, 35.18], [5.73, 9.11, 33.9], [6.17, 7.37, 32.62], [4.44, 7.87, 31.56], [5.74, 9.11, 29.28], [4.44, 7.86, 27.01], [6.16, 7.37, 25.96], [5.74, 9.12, 24.69], [4.45, 7.88, 23.37], [6.19, 7.39, 22.36], [-3.3, 6.88, 38.48], [-2.87, 5.13, 36.25], [6.6, 5.63, 35.18], [-3.31, 6.87, 33.9], [-2.87, 5.13, 32.62], [6.6, 5.63, 31.56], [-3.3, 6.87, 29.28], [6.6, 5.63, 27.01], [-2.88, 5.13, 25.95], [-3.32, 6.87, 24.69], [6.57, 5.63, 23.41], [-2.91, 5.15, 22.39], [6.17, 0.91, 38.48], [1.0, 8.86, 36.25], [-0.72, 9.35, 35.18], [6.16, 0.91, 33.9], [1.0, 8.86, 32.62], [-0.72, 9.36, 31.56], [6.17, 0.91, 29.28], [-0.72, 9.36, 27.01], [1.01, 8.86, 25.94], [6.18, 0.89, 24.67], [-0.7, 9.33, 23.41], [1.05, 8.85, 22.3], [2.73, 8.37, 38.48], [3.15, 6.62, 36.25], [1.43, 7.12, 35.18], [2.72, 8.36, 33.9], [3.15, 6.62, 32.62], [1.43, 7.12, 31.56], [2.72, 8.36, 29.28], [1.43, 7.12, 27.01], [3.15, 6.62, 25.94], [2.73, 8.35, 24.66], [1.45, 7.13, 23.33], [3.2, 6.62, 22.25], [4.88, 6.13, 38.48], [5.3, 4.38, 36.25], [3.58, 4.88, 35.18], [4.87, 6.12, 33.9], [5.3, 4.39, 32.62], [3.58, 4.88, 31.56], [4.88, 6.13, 29.28], [3.58, 4.88, 27.01], [5.3, 4.38, 25.94], [4.86, 6.12, 24.65], [3.58, 4.87, 23.33], [5.27, 4.35, 22.3], [7.03, 3.89, 38.48], [7.46, 2.15, 36.25], [5.74, 2.64, 35.18], [7.02, 3.89, 33.9], [7.46, 2.15, 32.62], [5.74, 2.65, 31.56], [7.03, 3.89, 29.28], [5.74, 2.65, 27.01], [7.46, 2.15, 25.95], [7.0, 3.89, 24.67], [5.73, 2.61, 23.37], [7.46, 2.15, 22.35], [-0.29, 7.62, 38.48], [0.14, 5.87, 36.25], [-1.58, 6.37, 35.18], [-0.29, 7.62, 33.9], [0.14, 5.88, 32.62], [-1.58, 6.37, 31.56], [-0.29, 7.62, 29.28], [-1.58, 6.37, 27.01], [0.14, 5.88, 25.94], [-0.27, 7.61, 24.65], [-1.6, 6.38, 23.37], [0.12, 5.92, 22.25], [1.86, 5.38, 38.48], [2.29, 3.64, 36.25], [0.57, 4.14, 35.18], [1.86, 5.38, 33.9], [2.29, 3.64, 32.62], [0.57, 4.14, 31.56], [1.86, 5.38, 29.28], [0.57, 4.14, 27.01], [2.29, 3.65, 25.94], [1.86, 5.38, 24.63], [0.56, 4.15, 23.33], [2.26, 3.6, 22.25], [-1.15, 4.64, 38.48], [-0.72, 2.89, 36.25], [8.75, 3.39, 35.18], [-1.15, 4.63, 33.9], [-0.72, 2.9, 32.62], [8.75, 3.39, 31.56], [-1.15, 4.64, 29.28], [8.75, 3.39, 27.01], [-0.72, 2.9, 25.95], [-1.14, 4.65, 24.66], [8.72, 3.42, 23.37], [-0.74, 2.95, 22.3]], "largest_force_eV_per_A": 0.022}, "notes_on_the_results": {"warnings": ["PtSe₂ has few states at its Fermi level, which its faces, strain or doping can therefore move, and it's calculated without spin–orbit coupling. On this k-mesh its slab shows a gap of 0.38 eV, within which that level is unsure, and the standard errors allow half of it.", "The crystals have begun to react or mix, and the values include that. These atoms have lost at least half of their shortest bonds to their own crystal, and are bonded to the other: 1 Se of PtSe₂ (from Pt to Ti).", "The calculated cell of PtSe₂ differs in shape from its measured one by over 5%, so the fit and the strains may not be the real crystal's."]}, "run_times": ["structure search with the learned potential PET-MAD and D3 (237 atoms): 227 s on 16 vCPUs (Intel Xeon).", "r²SCAN+rVV10 relaxation of a slab in our DFT code, 3 runs (81 to 237 atoms): 67 to 1,630 s each on 16 vCPUs (AMD EPYC).", "r²SCAN+rVV10 single point of a slab in our DFT code (237 atoms): 407 s on 60 vCPUs (AMD EPYC).", "r²SCAN+rVV10 single point of a slab in our DFT code, 2 runs (81 to 156 atoms): 258 to 547 s each on 16 vCPUs (AMD EPYC, Intel Xeon)."]}